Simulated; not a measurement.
{"formula": "InGaAsP", "space_group": "R3m", "property": "surface energy and band edges", "of": {"face": "(0 1 -1 8)", "terminations": ["GaAs, with InP at 0.13 Å beneath it as cut", "InP, with GaAs at 0.13 Å beneath it as cut"]}, "method": {"name": "r²SCAN+rVV10 on a slab, with HSE06 for the band edges that are marked so", "program": "dft", "known_error": "In our tests on ten faces, ionisation energies were on average 0.4 eV off in HSE06 and 0.8 in r²SCAN, and up to 1.1 and 1.7 too low (MgO), and seven faces' affinities 0.3 and 0.4 eV off on average, and up to 0.9 and 1.2; the surface energy is untested."}, "notes": ["The cut breaks 2.1 Ga–As (2.43 Å), 2.1 Ga–P (2.45 Å), 2.1 In–As (2.56 Å) and 2.1 In–P (2.55 Å) bonds per nm², for the two new faces together.", "The slab's two sides differ, so its energy and stress are their means, and any pair of numbers is in the order of the terminations.", "The slab is bare and stoichiometric. A learned potential (PET-OMat) chose its cut and starting positions, from which r²SCAN+rVV10 relaxed it, with its middle held. A reconstruction may have been missed."], "caution": "The crystal's structure or ground state is in some doubt; see the notes after the results.", "structure": {"cell": {"a": 4.065, "c": 20.116}, "sites": [["In", "3a", 0, 0, 0], ["Ga", "3a", 0, 0, 0.4948], ["As", "3a", 0, 0, 0.6158], ["P", "3a", 0, 0, 0.1266]], "relaxed_in": "r²SCAN+rVV10", "starting_structure": "a calculated one from the Alexandria database", "slab": {"atoms": 40, "thickness_A": 20.5, "surface_cell": {"a": 4.07, "b": 11.54, "gamma": 90.0}}}, "values": {"mean_surface_energy_J_per_m2": 0.72, "ionisation_energy_eV": [4.97, 4.82], "electron_affinity_eV": [4.62, 4.46], "ionisation_energy_hse06_eV": [5.11, 4.97], "electron_affinity_hse06_eV": [4.4, 4.25], "mean_tensile_surface_stress_averaged_over_directions_N_per_m": 0.8, "outer_atoms_move_out_from_slab_middle_A": [{"As": 0.42, "Ga": -0.63}, {"In": -0.36, "P": -0.04}]}, "ground_state": {"method": "r²SCAN+rVV10", "program": "dft", "energy_above_hull_meV_per_atom": 88, "magnetic_order": "none"}, "notes_on_the_results": {"notes": ["The remaining notes are on the crystal's structure and ground state.", "In r²SCAN+rVV10, a gap as narrow as this crystal's is often half the real one, or less."]}, "run_times": {"this_property": ["The learned potential PET-OMat, first guess at the structure, which DFT may not use (4 atoms): 7 s on 4 vCPUs (AMD EPYC).", "The learned potential PET-OMat, screening and relaxations of candidate slabs, 3 runs (at most 128 atoms): from 46 s (1 face) to 2.5 min (12 faces) on 16 vCPUs, summing to 4.1 min.", "r²SCAN+rVV10 relaxation in a fixed cell (28 atoms, 16 k-points, cell with vacuum, 6 steps): 2.7 min on 4 vCPUs (Intel Xeon 6975P-C).", "r²SCAN+rVV10 single point, 3 runs: from 19 s (4 atoms, 357 k-points) to 53 s (28 atoms, 16 k-points, cell with vacuum) on 4 vCPUs, summing to 2.0 min.", "r²SCAN+rVV10 relaxation in a fixed cell, 6 runs (cell with vacuum): from 36 s (28 atoms, 12 k-points, 4 steps) to 2.9 min (56 atoms, 30 k-points, 5 steps) on 16 vCPUs (AMD EPYC), summing to 7.3 min.", "r²SCAN+rVV10 single point, 13 runs: from 13 s (28 atoms, 9 k-points, cell with vacuum) to 2.8 min (56 atoms, 56 k-points, cell with vacuum) on 16 vCPUs (AMD EPYC), summing to 14 min.", "r²SCAN+rVV10 single point, 2 runs: 24 s (8 atoms, 160 k-points) and 48 s (28 atoms, 8 k-points, cell with vacuum) on 4 vCPUs (AMD EPYC).", "r²SCAN+rVV10 single point with band energies, 2 runs (40 atoms, cell with vacuum): 59 s (16 k-points, bands at 20 k-points) and 62 s (21 k-points, bands at 21 k-points) on 16 vCPUs (AMD EPYC).", "r²SCAN+rVV10 single point with band energies (4 atoms, 196 k-points, bands at 1 k-point): 7 s on 4 vCPUs (AMD EPYC).", "HSE06 single point with band energies (4 atoms, 196 k-points, bands at 2 k-points): 16 s on 16 vCPUs (AMD EPYC).", "HSE06 single point, 3 runs (cell with vacuum): from 63 s (28 atoms, 9 k-points) to 3.1 min (40 atoms, 9 k-points) on 16 vCPUs (AMD EPYC), summing to 5.6 min.", "Together these used 9.3 vCPU-hours.", "These runs were for 3 cuts of its faces together."]}}